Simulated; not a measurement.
{"formula": "GeSe2", "space_group": "P2_1/c", "property": "point defect", "of": {"defect": "Se on Ge's site", "site": ["Ge", "4e", 0.1592, 0.5005, 0.2994]}, "method": {"name": "DD-RSH-CAM supercell at one k-point, with the atoms relaxed from where r²SCAN+rVV10 left them after a search in PBEsol, and corrected for its size, with r²SCAN+rVV10's changes of energy in a larger supercell of 192 atoms", "program": "VASP 6.6.1, with our DFT code for the band gap and the permittivities, and pydefect 0.10.1 for the correction", "known_error": "This sort of defect wasn't checked systematically, but donors' levels deeper than 0.1 eV were 0.4 eV from measured ones on average, and anion vacancies' 0.2 eV; those tests had no larger supercell and no relaxation in the hybrid."}, "notes": ["Only the nearest neighbours are listed, so longer bonds may be left out. An element's sites are numbered in the order in which the structure lists them.", "The remaining notes are on the crystal's structure and ground state.", "A real form can lie above another if it is made at high pressure or temperature. DFT can also misrank two forms, as r²SCAN puts rutile above anatase, and hcp Co above bcc.", "The gap in r²SCAN+rVV10 is typically 20 to 30% too narrow, by our tests."], "caution": "Some of these results are doubtful; see the notes after them.", "structure": {"cell": {"a": 7.035, "b": 16.937, "c": 11.844, "beta": 90.84}, "sites": [["Ge", "4e", 0.1708, 0.1492, 0.2772], ["Ge", "4e", 0.1592, 0.5005, 0.2994], ["Ge", "4e", 0.342, 0.1537, 0.7216], ["Ge", "4e", 0.326, 0.6903, 0.2269], ["Se", "4e", 0.0824, 0.6605, 0.0948], ["Se", "4e", 0.1585, 0.2449, 0.1334], ["Se", "4e", 0.174, 0.0223, 0.1927], ["Se", "4e", 0.2296, 0.116, 0.9019], ["Se", "4e", 0.2774, 0.0358, 0.6195], ["Se", "4e", 0.326, 0.6775, 0.791], ["Se", "4e", 0.3278, 0.6071, 0.3863], ["Se", "4e", 0.4259, 0.1705, 0.4034]], "relaxed_in": "r²SCAN+rVV10", "starting_structure": "a calculated one from the Materials Project"}, "values": {"host_band_gap_eV": 3.25, "stable_charges": [2, 0, -1, -2], "transition_levels": [{"charges": "+2/0", "above_valence_band_eV": 1.05, "below_conduction_band_eV": 2.2}, {"charges": "0/-1", "above_valence_band_eV": 2.31, "below_conduction_band_eV": 0.94}, {"charges": "-1/-2", "above_valence_band_eV": 2.37, "below_conduction_band_eV": 0.88}]}, "ground_state": {"method": "r²SCAN+rVV10", "program": "our DFT code", "energy_above_hull_meV_per_atom": 9, "magnetic_order": "none"}, "notes_on_the_results": {"notes": ["Charges from +2 to −2 were calculated, in a supercell of 96 atoms whose images lie 13.7 Å apart. There, at one mean-value k-point, away from Γ, VASP relaxed 76 defect structures with PBEsol, and then, with r²SCAN+rVV10, the best at each charge that the defect held. A relaxation stops, often at its first step in the second functional, once it is predicted to gain under 4 meV more in the first or 8 meV in the second, and that gain is counted. One that runs out of steps may have up to 50 meV left. The size correction (after Kumagai and Oba) uses a static permittivity of 5.4 to 9.5 by axis. Each of three sites of Ge had its own search through the charges. The numbers here are for the site Ge2, on which the defect costs least in r²SCAN+rVV10, to within 0.05 eV, at a charge of 0. Of the four sites that Ge has, only three were calculated.", "VASP then relaxed the perfect cell and five of the defect's structures in DD-RSH-CAM, on the same lattice but without dispersion forces. The perfect cell's atoms moved by up to 0.10 Å, which gained 1.07 eV, and the defect's structures were given the same moves beforehand. The valence-band top is the perfect cell's highest level, moved by r²SCAN's step from its k-point to the true top. The gap of 3.25 eV is DD-RSH-CAM's by our DFT code on r²SCAN's structure, plus the 0.24 eV by which relaxing widened it at the cell's k-point. DD-RSH-CAM's share of exact exchange falls from 100% at short range to 17% at long range, which is the inverse of the crystal's electronic permittivity, and is half way between at 0.4 Å.", "With r²SCAN+rVV10, VASP also relaxed the states that are stable or nearly so in a larger supercell, of 192 atoms whose images lie 18.3 Å apart, and corrected them likewise. That changed their energies by −0.11 eV at +2, −0.03 eV at +1, −0.01 eV at 0, −0.02 eV at −1 and −0.04 eV at −2. DD-RSH-CAM wasn't run in that cell, and its energies at those charges are given the same changes.", "As the Fermi level rises through the gap, the defect's charge goes from +2 to 0, then −1, then −2. (+2/0) lies 1.05 eV above the valence-band top and 2.20 eV below the conduction-band bottom. It takes more than one electron at once (negative U), and there the charge +1 lies 0.11 eV higher. (0/−1) lies 2.31 eV above the valence-band top and 0.94 eV below the conduction-band bottom. (−1/−2) lies 2.37 eV above the valence-band top and 0.88 eV below the conduction-band bottom.", "Counting from the valence-band top, the study from r²SCAN+rVV10's energies, in HSE06's gap of 2.4 eV, has (+2/0) at 0.48 eV; (0/−2) at 1.79 eV. That puts (+2/0) 1.96 eV and (0/−2) 0.65 eV below HSE06's conduction-band bottom.", "At a charge of +2, it has 3 Se at 2.36 Å, where Ge had 4 Se at 2.34 Å (of which 1 Se is now 3.48 Å away), and one Se atom has moved 1.0 Å away from the defect's site. At a charge of 0, it has 4 Se at 2.37 to 2.56 Å, where Ge had 4 Se at 2.34 Å, and lies 0.4 Å off the site. At a charge of −1, with one unpaired electron and 85% of the atoms' spin on two Se, it has 3 Se at 2.36 to 2.60 Å, where Ge had 4 Se at 2.34 Å (of which 1 Se is now 3.00 Å away), and lies 0.6 Å off the site. At a charge of −2, it has 3 Se at 2.32 to 2.65 Å, where Ge had 4 Se at 2.34 Å (of which 1 Se is now 3.70 Å away), and lies 0.9 Å off the site.", "The defect's own relaxation in DD-RSH-CAM gained 0.06 eV at +2, 0.06 eV at +1, 0.04 eV at 0, 0.06 eV at −1 and 0.06 eV at −2.", "The following capture's numbers are only for information, and aren't settled, since one of its two states isn't counted as stable. At a charge of +2 the defect can capture an electron from the conduction-band bottom, which frees 2.08 eV. The atoms then move, by 10.4 amu^½ Å in mass-weighted distance, and give 0.73 eV to phonons, so the emission peaks at 1.35 eV. Of that relaxation, 0.04 eV is the correction for the cell's size, mostly for the ions' polarisation beyond it. The motion and its forces are only those within the cell. By the forces that set off that motion, the phonons' mean energy is 20 meV, and so the Huang–Rhys factor is 37. That makes the band 0.28 eV wide at half its height in the cold, and 0.47 eV at 300 K. The two states' parabolas cross 0.63 eV up, which is the classical barrier to capture without light. Any error in DD-RSH-CAM's gap passes into these energies. This capture is at the level (+2/+1), 1.16 eV above the valence-band top and 2.08 eV below the conduction-band bottom. That isn't among the levels above, since the state at a charge of +1 misses being stable by 0.11 eV where it comes nearest. In that state, with one unpaired electron and 85% of the atoms' spin on four Se, it has 4 Se at 2.35 to 2.62 Å, where Ge had 4 Se at 2.34 Å, and lies 0.3 Å off the site.", "The levels on the other sites are only for information, and are from r²SCAN+rVV10's energies in the first supercell, counted from HSE06's valence-band top. On Ge4 it costs 0.20 eV more in mid-gap, and has (+2/0) at 0.39 eV; (0/−1) at 1.61 eV; (−1/−2) at 1.87 eV. On Ge1 it costs 0.26 eV more in mid-gap, and has (+2/+1) at 0.09 eV; (+1/0) at 0.30 eV; (0/−1) at 1.69 eV; (−1/−2) at 1.92 eV.", "The charge −1 is stable by only 0.03 eV, which is within this method's error, so it may not be stable at all.", "The remaining notes are on the crystal's structure and ground state.", "The crystal lies 9 meV per atom above another structure of this formula, one from the Materials Project in space group I-42d, whose strongest bonds, judged by their lengths, form a three-dimensional network."]}, "run_times": {"this_property": ["Our DFT code, r²SCAN DFPT permittivity and Born charges with their ground state (48 atoms, 12 k-points, 30-point k-mesh for the density and further k-points of its own for the field's response): 14 min on 16 vCPUs (Intel Xeon).", "Our DFT code, RPA@r²SCAN dielectric matrix at one q-point with its ground state (48 atoms, 2 k-points, 5,887 empty bands, 100 eV screening cutoff): 29 min on 16 vCPUs (Intel Xeon).", "Our DFT code, DD-RSH-CAM single point (48 atoms, 4 k-points): 12 min on 32 vCPUs (Intel Xeon).", "Our DFT code, DD-RSH-CAM's screened stand-in single point with band energies (48 atoms, 4 k-points, bands at 2 k-points): 99 min on 32 vCPUs (Intel Xeon).", "Our DFT code, r²SCAN single point (48 atoms, 8 k-points): 43 s on 4 vCPUs (AMD EPYC 9R45).", "Our DFT code, r²SCAN single point (48 atoms, 36 k-points): 36 s on 16 vCPUs (AMD EPYC).", "Our DFT code, r²SCAN single point with band energies, 4 runs (48 atoms): from 37 s (8 k-points, bands at 10 k-points) to 62 s (8 k-points, bands at 27 k-points) on 16 vCPUs (Intel Xeon), summing to 3.1 min.", "Our DFT code, HSE06 single point with band energies (48 atoms, 4 k-points, bands at 2 k-points): 50 min on 32 vCPUs (AMD EPYC).", "Our DFT code, r²SCAN DFPT Γ-point phonons, permittivity and Born charges with their ground state (48 atoms, 12 k-points, 30-point k-mesh for the density and further k-points of its own for the field's response): 30 min on 16 vCPUs (Intel Xeon).", "pydefect, finite-size charge corrections, 70 runs: 1 to 4 s each on 4 vCPUs, summing to 2.7 min.", "Its runs, timed or not, include those on the perfect crystal, and the semilocal search for the defect's structures."]}}